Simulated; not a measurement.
{"formula": "Li5Cr2N5", "space_group": "P-1", "property": "plasma frequency and Fermi velocity", "method": {"name": "r²SCAN", "program": "The DFT code and BoltzTraP2 26.3.1", "known_error": "In our tests on 28 metals, its plasma frequencies missed the measured ones by 13% in the median and were mostly too high, most of all in the magnets Fe and FeSn, at 1.7 and 2.6 times the measured."}, "notes": ["BoltzTraP2 interpolated the bands from 1322 irreducible k-points. The sums over the Fermi surface are at 300 K, without spin–orbit coupling. The plasma frequency is Drude's, unscreened. All electrons are taken to have one mean free path λ, which isn't calculated. Correlations that make electrons heavier are left out.", "These are the figures of the magnetic order that is given, and can change much with that order.", "The remaining notes are on the crystal's structure and ground state.", "r²SCAN can give a metal moments that are too large, or that the real one lacks, and can choose the wrong order."], "caution": "Some of these results are doubtful; see the notes after them.", "structure": {"cell": {"a": 4.887, "b": 6.223, "c": 8.167, "alpha": 94.33, "beta": 107.2, "gamma": 95.04}, "sites": [["Li", "1a", 0, 0, 0], ["Li", "1c", 0, 0.5, 0], ["Li", "2i", 0.2974, 0.0177, 0.5591], ["Li", "2i", 0.2979, 0.519, 0.5593], ["Li", "2i", 0.4915, 0.1002, 0.8776], ["Li", "2i", 0.4932, 0.5998, 0.8777], ["Cr", "2i", 0.0725, 0.2268, 0.2946], ["Cr", "2i", 0.0759, 0.7269, 0.2953], ["N", "2i", 0.0031, 0.2508, 0.5032], ["N", "2i", 0.2169, 0.3189, 0.8755], ["N", "2i", 0.2197, 0.8189, 0.8764], ["N", "2i", 0.2788, 0.9874, 0.2926], ["N", "2i", 0.2799, 0.4944, 0.2928]], "relaxed_in": "r²SCAN", "starting_structure": "a calculated one from the Alexandria database"}, "values": {"plasma_frequency_eV": 0.51, "rms_fermi_velocity_1e5_m_per_s": 1.15, "resistivity_times_mean_free_path_1e-16_ohm_m2": 251, "lowest_plasma_frequency_eV": 0.27, "highest_plasma_frequency_eV": 0.74, "resistivity_times_mean_free_path_along_best_axis_1e-16_ohm_m2": 131, "resistivity_times_mean_free_path_along_worst_axis_1e-16_ohm_m2": 611, "spin_polarisation_of_current_percent": 100}, "ground_state": {"method": "r²SCAN", "program": "dft", "energy_above_hull_meV_per_atom": 78, "magnetic_order": "ferromagnetic", "kind_of_order_is_decided_in_this_method": false}, "notes_on_the_results": {"notes": ["The plasma frequency is 0.74 eV at 4° from the normal to the ac plane, 0.39 at 14° from the normal to the ab plane and 0.27 at 9° from a, with a root mean square of 0.51.", "The resistivity times λ is 131 × 10⁻¹⁶ Ω m² normal to the ac plane, 377 at 10° from the normal to the ab plane and 611 at 8° from a, with a harmonic mean of 251.", "The mean plasma frequency is 0.51 eV for the majority spin and 0.00 eV for the minority spin, which add in squares. In these sums the two spins have 0.07 and 0.00 states per eV and atom. With one relaxation time, the current's spin polarisation is 100%, in favour of the majority spin.", "In this method it has few carriers, whose number rests on a slight overlap of the bands, so these figures are only rough.", "The remaining notes are on the crystal's structure and ground state.", "The crystal's relaxation began in space group C2/m with 12 atoms in the primitive cell, and didn't keep that symmetry.", "The ground state's bands, in r²SCAN, touch or overlap only slightly, and that functional can close a real gap."]}, "run_times": {"this_property": ["r²SCAN single point with band energies, 7 runs (24 atoms, 416 k-points, spin-polarised): from 48 s (bands at 441 k-points) to 98 s (bands at 440 k-points) on 16 vCPUs, summing to 9.8 min.", "BoltzTraP2, band interpolation and Boltzmann transport, 3 runs (24 atoms, 8 bands): from 3 s (182 irreducible k-points) to 7 s (1,322 irreducible k-points) on 4 vCPUs (AMD EPYC), summing to 13 s.", "Together these used 2.6 vCPU-hours."]}}